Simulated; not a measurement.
{"formula": "ZnRuTeO6", "space_group": "P4_2nm", "property": "refractive index and optical absorption", "method": {"name": "r²SCAN by independent particles, moved to HSE06's gap, without excitons, local fields, phonons or spin–orbit coupling", "program": "dft", "known_error": "We have no test on magnets, and in our tests on 54 other crystals with direct gaps over 1.2 eV, it missed the refractive index measured below the gap by 3% on average."}, "notes": ["Spin–orbit coupling, which is left out, may change the gap and this spectrum.", "The onsets share the error of HSE06's gap. In our one test on a magnet of a 4d or 5d metal HSE06's gap was about 2 eV wider than the measured one, and in 44 magnetic insulators of 3d metals it missed by 0.7 eV on average.", "The remaining notes are on the crystal's structure and ground state.", "The magnetic orders were compared without spin–orbit coupling, which is strong on Ru, and can change which is lowest.", "r²SCAN can choose the wrong magnetic order, or give one to a crystal that really has none."], "caution": "Some of these results are doubtful; see the notes after them.", "structure": {"cell": {"a": 4.601, "c": 9.289}, "sites": [["Zn", "2a", 0, 0, 0], ["Ru", "2a", 0, 0, 0.3343], ["Te", "2a", 0, 0, 0.6668], ["O", "4c", 0.1886, 0.1886, 0.4999], ["O", "4c", 0.198, 0.198, 0.8246], ["O", "4c", 0.2016, 0.2016, 0.168]], "relaxed_in": "r²SCAN", "starting_structure": "a calculated one from the Alexandria database"}, "values": {"refractive_index_at_long_wavelengths": 2.41, "electronic_permittivity": 5.82, "refractive_index_at_589_nm": 2.6, "refractive_index_at_589_nm_by_polarisation": {"across c": 2.48, "along c": 2.82}, "birefringence_at_long_wavelengths": 0.245, "birefringence_at_589_nm": 0.336, "abbe_number": null, "onset_of_direct_absorption_at_1_per_μm_eV": 2.4, "onset_above_band_gap_eV": 0.15, "onset_of_direct_absorption_at_10_per_μm_eV": 2.94, "direct_absorption_at_589_nm_per_μm": 0, "efficiency_of_an_ideal_solar_cell_0.5_μm_thick_by_direct_absorption_percent": 13.4}, "ground_state": {"method": "r²SCAN", "program": "dft", "energy_above_hull_meV_per_atom": 0, "magnetic_order": "antiferromagnetic"}, "notes_on_the_results": {"notes": ["Every transition is moved up by 1.42 eV, which makes the least direct gap 2.33 eV, as in HSE06. The band gap in HSE06 is 2.25 eV, and without phonons nothing is absorbed between the two.", "The transition across r²SCAN's least direct gap is forbidden or nearly so: its Kane energy 2|p|²/m is under 0.01 eV. The first transition at that point whose mean Kane energy is 1 eV or more lies 2.40 eV higher.", "Some polarisation reaches 1 per μm at 2.37 eV, and at 2.52 eV all of them do, a spread of 0.15 eV. By axis, it is first reached at 2.52 eV across c and 2.37 eV along c.", "Up to 9 eV, the mean ε₂, smoothed, has peaks of 7.0 at 4.8 eV and 4.4 at 8.2 eV.", "The mean index rises by 0.1954 from 656 to 486 nm, for an Abbe number of 8.2, which doesn't count, since the crystal absorbs at or near those wavelengths.", "Sunlight (AM1.5G) offers 9.8 mA/cm² above the band gap of 2.25 eV, of which a film 500 nm thick on a mirror, with no reflection at its front, absorbs 7.5 by direct transitions. With only the radiative loss of a perfect absorber with that gap, a film's efficiency would be 13.4%. That is as uncertain as the absorption near the edge.", "The shift exceeds the gap that it corrects, so the strength of the absorption near the edge is uncertain. Where that absorption is strong, the index is uncertain too, even at long wavelengths. In a magnet one shift for all transitions is crude, and those within an ion's own shell, which colour many such crystals, are missing. If p, d or f levels of Te form a band edge, spin–orbit coupling mixes them, which can brighten a weak or forbidden transition, though not one that parity forbids, and can shrink the spread between polarisations.", "The remaining notes are on the crystal's structure and ground state.", "Without a U, the gap in r²SCAN of a compound with moments on an open d shell can be several times too narrow."]}, "run_times": {"this_property": ["HSE06 single point with band energies (36 atoms, 32 k-points, bands at 6 k-points, spin-polarised): 3.4 min on 32 vCPUs (AMD EPYC).", "r²SCAN single point with independent-particle optics, 2 runs (36 atoms, 100 k-points, spin-polarised): 55 s (1 k-point for the optics, 64 empty bands) and 17 min (112 empty bands) on 16 vCPUs (AMD EPYC).", "Together these used 6.5 vCPU-hours."]}}